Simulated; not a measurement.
{"formula": "La2GeTe", "space_group": "Pmmn", "property": "optical response and colour of a metal", "method": {"name": "r²SCAN+rVV10", "program": "dft", "known_error": "In our tests on 21 metals, its reflectance near 633 nm missed the measured one by 4 percentage points in the median, but by 19 to 28 in copper, TiN and AuAl₂, and in an earlier test by 38 in VN."}, "notes": ["The spectrum is that of independent particles, without local fields or spin–orbit coupling. The free electrons' damping isn't calculated, but taken as 0.1 eV. The transitions between bands are smeared by 0.1 eV, and their lifetimes, which would smooth peaks and dips, are left out.", "A reflectance is a flat surface's at normal incidence, and the colour is that of its mirror reflection in daylight. They and ε are means over polarisations. The film is free-standing and has that mean ε, and the sunlight is AM1.5G. The sphere is far smaller than the wavelength, and a value for a range is a mean over photon energy.", "r²SCAN+rVV10 misplaces the f levels of La, so the transitions from or to them are unreliable."], "caution": "Some of these results are doubtful; see the notes after them.", "values": {"unscreened_plasma_energy_of_free_electrons_eV": null, "polarisation_of_plasmon_and_onset": "none, as they are those of the mean ε", "lowest_plasmon_eV": null, "interband_onset_eV": null, "reflectance_percent": {"450 nm": 35, "550 nm": 34, "633 nm": 35, "650 nm": 35}, "permittivity_at_633_nm": {"ε1": 6.7, "ε2": 9.3}, "interband_ε2": {"0.5 eV": 19, "0.75 eV": 15, "1 eV": 12, "1.25 eV": 11, "1.5 eV": 11, "2 eV": 9.0, "3 eV": 8.7, "5 eV": 8.6}, "colour_CIELAB": {"L*": 65, "a*": 0, "b*": -1, "C*": 1}, "sunlight_absorbed_by_an_opaque_piece_percent": 63, "daylight_through_a_10_nm_film_percent": 42, "width_of_hyperbolic_range_eV": 0.0, "absorption_of_a_small_sphere_in_water_um2_per_um3": {"400 to 700 nm": 14, "700 to 1350 nm": 6.1}, "mean_interband_ε2_from_800_to_2500_nm": 13}, "structure": {"origin_choice": 2, "cell": {"a": 4.473, "b": 6.375, "c": 9.131}, "sites": [["La", "2a", 0.25, 0.25, 0.109], ["La", "2a", 0.25, 0.25, 0.6498], ["Ge", "2b", 0.25, 0.75, 0.1265], ["Te", "2b", 0.25, 0.75, 0.6201]], "relaxed_in": "r²SCAN+rVV10", "starting_structure": "a calculated one from the Alexandria database"}, "ground_state": {"method": "r²SCAN+rVV10", "program": "dft", "energy_above_hull_meV_per_atom": 18, "magnetic_order": "none"}, "notes_on_the_results": {"notes": ["In this method it is a semimetal, whose few free carriers depend on how the Fermi level is smeared. Their plasma energy comes out about 0.7 eV (0.8 along a, 0.8 along b and 0.6 along c), which is too rough to count as a value, and the plasmon gets none either.", "Up to 8 eV, the mean ε₂ of the transitions between bands has a local peak of 9.8 at 4.6 eV. It is already over 1 at 0.3 eV, the lowest energy that is looked at, so no onset is given.", "At 633 nm, depending on the polarisation, it reflects 33% along a, 36% along b and 35% along c, a contrast of 2 points by the unrounded values.", "The absorption of a small sphere of it in water has no strong, clear peak between 0.5 and 5 eV, but rises to 46 μm² per μm³ by 5 eV. The sphere's plasmon needs ε₁ near −3.5 and a small ε₂.", "From 5.87 eV to 6.27 eV, ε₁ is negative for one polarisation and positive for another, and that is the widest of several such stretches. But to count as hyperbolic it has to be larger in size than ε₂ in both, and no such range is 0.05 eV wide. Within that stretch it comes nearest at 6.00 eV, where ε is −1.5 + 7.5i along a, 0.59 + 8.0i along b and −0.15 + 6.1i along c.", "The remaining notes are on the crystal's structure and ground state.", "The crystal lies 18 meV per atom above another structure of this formula, one from Alexandria in space group R-3m.", "The ground state's bands, in r²SCAN+rVV10, touch or overlap only slightly, and that functional can close a real gap."]}, "run_times": {"this_property": ["r²SCAN+rVV10 single point with independent-particle optics (8 atoms, 240 k-points, 120-point k-mesh for the optics, 171 bands, k·p interpolation between the k-points): 3.4 min on 4 vCPUs (Intel Xeon)."]}}